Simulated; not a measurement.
{"series": "Loss of H from TaHZ4 as a radical, in the gas", "what_changes": "the ligand Z, which stays", "about": "These values are gathered from the members' own records, and the series may have further members that aren't given here. A pair of members is compared in the methods that have both. The methods disagree on it if two put it in opposite orders, each by more than any stated margin, and it's otherwise too close to tell if one is within that margin. Signs are counted likewise. A percentage is null where the mean size is within the margin. Agreement between methods doesn't show that they're right.", "quantities": [{"quantity": "the reaction's enthalpy at 298 K, in kJ/mol", "methods_and_checks": ["Single points, in Gaussian bases, on PBE0-D3(BJ) structures, with shared vibrational and spin–orbit terms. CCSD(T) is in a triple-zeta basis, with MP2's correction to quadruple zeta. A member may never have been made. The check that follows covers only the members that are marked as within it. On 30 measured transition metals' bond enthalpies (nearly all to F, Cl or methyl, and none of them to Zr or Hf), ωB97M-V is off by a mean of 18 kJ/mol (4.8%), and passes the marks that were set beforehand."], "members": [{"member": "TaH5 (Z = H)", "note": "The DFT code warned of TaH4 in CCSD(T) (reference not lowest), so that method's value is less sure.", "ωB97M-V": 258.7, "PBE0-D3(BJ)": 255.8, "r²SCAN-D4": 265.5, "ωB97M(2)": 264.6, "CCSD(T)": 263.5}, {"member": "TaHF4 (Z = F)", "ωB97M-V": 285.4, "PBE0-D3(BJ)": 277.1, "r²SCAN-D4": 284.6, "ωB97M(2)": 288.3, "CCSD(T)": 290.1}, {"member": "TaHCl4 (Z = Cl)", "ωB97M-V": 237.1, "PBE0-D3(BJ)": 236.8, "r²SCAN-D4": 246.1, "ωB97M(2)": 245.5, "CCSD(T)": 246.3}], "agreement": {"margin": 4.0, "all methods": {"on_each_member's_sign": {"agree": 3, "disagree": 0}, "on_each_pair's_order": {"agree": 3, "disagree": 0}}, "PBE0-D3(BJ) against ωB97M-V": {"on_each_member's_sign": {"agree": 3, "disagree": 0}, "on_each_pair's_order": {"agree": 3, "disagree": 0}, "mean_difference": -3.83, "mean_absolute_difference_as_percent_of_the_mean_size": 1.5, "mean_absolute_difference_in_changes_between_members_as_percent_of_their_mean_size": 16.6}, "r²SCAN-D4 against ωB97M-V": {"on_each_member's_sign": {"agree": 3, "disagree": 0}, "on_each_pair's_order": {"agree": 3, "disagree": 0}, "mean_difference": 5.0, "mean_absolute_difference_as_percent_of_the_mean_size": 2.1, "mean_absolute_difference_in_changes_between_members_as_percent_of_their_mean_size": 20.3}, "ωB97M(2) against ωB97M-V": {"on_each_member's_sign": {"agree": 3, "disagree": 0}, "on_each_pair's_order": {"agree": 3, "disagree": 0}, "mean_difference": 5.73, "mean_absolute_difference_as_percent_of_the_mean_size": 2.2, "mean_absolute_difference_in_changes_between_members_as_percent_of_their_mean_size": 11.4}, "CCSD(T) against ωB97M-V": {"on_each_member's_sign": {"agree": 3, "disagree": 0}, "on_each_pair's_order": {"agree": 3, "disagree": 0}, "mean_difference": 6.23, "mean_absolute_difference_as_percent_of_the_mean_size": 2.4, "mean_absolute_difference_in_changes_between_members_as_percent_of_their_mean_size": 9.3}}}, {"quantity": "the length of the bond that breaks, in Å", "methods_and_checks": ["Relaxed in PBE0-D3(BJ), in the DFT code. On 33 measured gas-phase bond lengths, PBE0-D3(BJ) is off by a mean of 0.009 Å (0.5%), and passes the marks that were set beforehand."], "members": [{"member": "TaH5 (Z = H)", "PBE0-D3(BJ)": 1.78}, {"member": "TaHF4 (Z = F)", "PBE0-D3(BJ)": 1.739}, {"member": "TaHCl4 (Z = Cl)", "PBE0-D3(BJ)": 1.722}]}]}